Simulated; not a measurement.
{"formula": "TiVMo", "space_group": "Imma", "property": "relaxed structure and formation energy", "method": {"name": "r²SCAN", "program": "dft", "known_error": "On alloys and other crystals with few anions or none in our tests, it missed measured formation enthalpies by 0.05 eV per atom and volumes by 1.5% on average. Its competing phases and elements may have used any of our builds. Put on one zero, their energies agreed within 0.13 meV per atom in nine of ten, but about one magnetic run in fifty ended in another state."}, "notes": ["A learned potential took the relaxation's first steps, and DFT finished it. No distortion of lower symmetry was looked for, except any that an order of spins or orbitals brings, so the crystal may be unstable against one.", "The hull is built from a list of measured and predicted phases of these elements, in the same method. Most of those were relaxed by a learned potential and then loosely by DFT, which in a few left the potential's cell as it was.", "In our tests the cohesive energies of 22 transition metals missed by 0.4 eV per atom on average, and a compound carries its elements' errors in proportion.", "The states at the Fermi level are averaged over about 0.1 eV.", "The formation energy is relative to ω-Ti (lower in r²SCAN than its usual form), bcc V and bcc Mo."], "structure": {"cell": {"a": 5.107, "b": 5.149, "c": 7.167}, "sites": [["Ti", "4e", 0, 0.25, 0.6258], ["V", "4a", 0, 0, 0], ["Mo", "4c", 0.25, 0.25, 0.25]], "relaxed_in": "r²SCAN", "before_relaxation": {"source": "a guess, made by putting other elements into another crystal's structure, and relaxing or resizing it with learned potentials", "space_group": "Imma", "cell": {"a": 5.107, "b": 5.154, "c": 7.186}, "sites": [["Ti", "4e", 0, 0.25, 0.6254], ["V", "4a", 0, 0, 0], ["Mo", "4c", 0.25, 0.25, 0.25]]}}, "values": {"formation_energy_eV_per_atom": -0.031, "energy_above_hull_meV_per_atom": 65, "cohesive_energy_eV_per_atom": 5.03, "band_gap_eV": 0.0, "states_at_fermi_level_per_eV_per_atom": 1.15, "unenhanced_sommerfeld_coefficient_mJ_per_K2_per_mol_of_atoms": 2.7, "density_g_per_cm3": 6.87, "volume_Å3_per_atom": 15.7, "magnetic_order": "none", "dimensions_of_bonding": 3, "is_polar": false, "nearest_neighbours_Å": {"V–Mo": 2.55, "Ti–V": 2.98}, "neighbours": {"Ti": "6 V (2 at 2.98 and 4 at 3.00 Å), 6 Mo (2 at 2.98 and 4 at 3.01 Å) and 4 Ti (2 at 3.11 and 2 at 3.14 Å)", "V": "4 Mo at 2.55 Å, 2 V at 2.57 Å and 6 Ti (2 at 2.98 and 4 at 3.00 Å) [icosahedron]", "Mo": "4 V at 2.55 Å, 2 Mo at 2.55 Å and 6 Ti (2 at 2.98 and 4 at 3.01 Å) [icosahedron]"}, "lowest_mixture_of_other_formulas": [{"formula": "V3Mo2", "space_group": "R-3m", "share_of_atoms": 0.556, "formation_energy_eV_per_atom": -0.121, "structure_is_by_analogy": true}, {"formula": "Ti2Mo", "space_group": "C2/m", "share_of_atoms": 0.333, "formation_energy_eV_per_atom": -0.087, "structure_is_by_analogy": true}, {"formula": "Ti", "share_of_atoms": 0.111}], "energy_above_that_mixture_meV_per_atom": 65}, "notes_on_the_results": {"notes": ["Another structure of this formula, one from Alexandria in space group P3m1, lies 41 meV per atom below the crystal. That structure has a formation energy of −0.072 eV per atom and 15.1 Å³ per atom, and is listed with 3 atoms in its primitive cell. On its own mesh of k-points, that structure's gap is zero in r²SCAN.", "The relaxed crystal is itself among the listed phases, one built by analogy with a form of ZrVMo.", "No lower state came from starting with parallel or opposed spins."]}, "run_times": {"relaxation_and_ground_state": ["The learned potential PET-OMat, first guess at the structure, which DFT may not use (6 atoms): 9 s on 4 vCPUs (Intel Xeon).", "r²SCAN single point, 15 runs: from 9 s (6 atoms, 384 k-points, light settings) to 43 s (12 atoms, 192 k-points, spin-polarised, light settings) on 4 vCPUs (Intel Xeon), summing to 5.0 min.", "r²SCAN single point, 3 runs (spin-polarised, light settings): from 18 s (12 atoms, 192 k-points) to 35 s (6 atoms, 7×7×7 k-mesh) on 16 vCPUs (Intel Xeon), summing to 77 s.", "r²SCAN relaxation (6 atoms, 432 k-points, 5 steps): 23 s on 4 vCPUs (Intel Xeon).", "r²SCAN single point with band energies (6 atoms, 8×8×8 k-mesh, bands at 371 k-points): 12 s on 16 vCPUs (Intel Xeon).", "Together these used 46 vCPU-minutes."]}}